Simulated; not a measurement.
{"formula": "BaP2O6", "space_group": "P2_1/c", "property": "lattice thermal conductivity", "of": {"temperature_K": 600}, "method": {"name": "the phonons' Boltzmann equation with three-phonon, four-phonon and isotope scattering, and wave-like tunnelling between branches, on forces from r²SCAN", "program": "The DFT code, and phono3py 4.13, with our own scripts for the force constants, the four-phonon rates and the isotopes' scattering", "known_error": "In our test of r²SCAN near 300 K on 7 crystals with such strongly damped phonons, it was typically a factor of 1.4 from the measured value, and mostly too low. Our first tests had four-phonon rates from the quartic constants alone. With this record's method, on r²SCAN's or r²SCAN+rVV10's forces from the DFT code, 68 crystals' conductivities near 300 K lay a median of 12% above their measured values, and missed them by a factor of 1.3 on average. Most of those have no molecular ion."}, "notes": ["The conductivity is a mean over directions, for the perfect lattice as it is at 0 K, whether or not that survives to this temperature.", "The force constants were fitted to the forces in 70 randomly displaced supercells, with Born charges found by perturbation theory with r²SCAN.", "The strongest bonds set the cubic forces' share, which says little of a loosely held atom.", "The carriers' medians are weighted by the heat that each mode carries, and that of the free path needn't be the product of the other two. These medians follow whichever modes still carry the heat, so more scattering can raise them.", "Branches are counted from the lowest at each wavevector.", "The phonons' mesh has 147 wavevectors, and a listed mode's share of the heat is that of all its equivalent wavevectors together. The modes nearest Γ also stand for the longer waves that the mesh misses, so their shares, and those of the lowest frequencies, depend on the mesh. The four-phonon rates are sampled at random, so the lifetime and share of a mode that is scattered mostly that way can be far off.", "Tunnelling between branches is in the conductivity, and is left out of the shares of the heat and of the medians.", "An element's sites are numbered in the order in which the structure lists them.", "Wavevectors q are in the reciprocal axes of the conventional cell.", "The remaining notes are on the crystal's structure and ground state.", "The gap in r²SCAN is typically 20 to 30% too narrow, by our tests."], "caution": "Some of these results are doubtful; see the notes after them.", "values": {"conductivity_W_per_m_K": 0.97, "conductivity_by_axis_W_per_m_K": {"a": 0.74, "b": 1.3, "c": 0.84}, "principal_conductivities_W_per_m_K": [0.74, 0.88, 1.3], "isotopically_pure_conductivity_W_per_m_K": 0.98, "conductivity_in_100_nm_grains_W_per_m_K": 0.94, "conductivity_by_axis_within_one_100_nm_grain_W_per_m_K": {"a": 0.71, "b": 1.2, "c": 0.81}, "frequency_below_which_heat_is_carried_in_100_nm_grains_cm-1": {"50%": 75, "90%": 901}, "percent_of_heat_by_the_lowest_three_branches_in_100_nm_grains": 41, "lattice_thermal_diffusivity_mm2_per_s": 0.39, "isochoric_heat_capacity_MJ_per_m3_K": 2.52, "heat_carriers": {"median_free_path_nm": 1.5, "median_speed_km_per_s": 1.9, "median_lifetime_ps": 1.1, "percent_of_heat_capacity_that_carries_half_the_heat": 2.7}, "frequency_below_which_heat_is_carried_cm-1": {"50%": 68, "90%": 887}, "percent_of_heat_by_frequency_cm-1": {"0 to 200": 67, "200 to 400": 6, "400 to 600": 14, "600 to 800": 1, "800 to 1000": 5, "1000 to 1200": 5, "over 1200": 3}, "percent_of_heat_by_branch": {"1": 15, "2": 17, "3": 11, "4": 2, "5": 3, "6": 1, "7 to 108": 50}, "modes_that_carry_the_most_heat": [{"branch": 3, "at": "q = (0, 1/7, 0)", "equivalent_wavevectors": 2, "frequency_cm-1": 36, "speed_km_per_s": 4.9, "lifetime_ps": 5.0, "percent_of_heat": 3.4}, {"branch": 2, "at": "q = (0, 1/7, 0)", "equivalent_wavevectors": 2, "frequency_cm-1": 21, "speed_km_per_s": 3.0, "lifetime_ps": 13, "percent_of_heat": 3.3}, {"branch": 3, "at": "q = (1/7, 0, 0)", "equivalent_wavevectors": 2, "frequency_cm-1": 34, "speed_km_per_s": 4.5, "lifetime_ps": 4.9, "percent_of_heat": 3.3}, {"branch": 2, "at": "q = (1/7, 0, 0)", "equivalent_wavevectors": 2, "frequency_cm-1": 22, "speed_km_per_s": 3.2, "lifetime_ps": 5.6, "percent_of_heat": 1.9}, {"branch": 1, "at": "q = (1/7, 0, −1/3)", "equivalent_wavevectors": 2, "frequency_cm-1": 25, "speed_km_per_s": 3.3, "lifetime_ps": 3.8, "percent_of_heat": 1.8}, {"branch": 1, "at": "q = (1/7, 1/7, −1/3)", "equivalent_wavevectors": 4, "frequency_cm-1": 27, "speed_km_per_s": 2.4, "lifetime_ps": 4.1, "percent_of_heat": 1.5}, {"branch": 1, "at": "q = (1/7, 0, 0)", "equivalent_wavevectors": 2, "frequency_cm-1": 21, "speed_km_per_s": 2.7, "lifetime_ps": 6.3, "percent_of_heat": 1.5}, {"branch": 2, "at": "q = (1/7, 0, −1/3)", "equivalent_wavevectors": 2, "frequency_cm-1": 26, "speed_km_per_s": 2.6, "lifetime_ps": 4.6, "percent_of_heat": 1.4}], "heat_capacity_weighted_anharmonic_linewidth_percent_of_frequency": 4.3, "cubic_forces_at_classical_thermal_displacements_percent_of_harmonic": 18, "four_phonon_percent_of_heat_carrying_phonons_scattering": 17, "tunnelling_percent_of_conductivity": 41}, "structure": {"cell": {"a": 7.539, "b": 6.932, "c": 11.783, "beta": 124.72}, "sites": [["Ba", "4e", 0.1805, 0.0967, 0.3236], ["P", "4e", 0.2069, 0.7045, 0.5781], ["P", "4e", 0.4565, 0.6068, 0.3363], ["O", "4e", 0.0648, 0.6836, 0.6281], ["O", "4e", 0.1134, 0.7255, 0.9357], ["O", "4e", 0.2901, 0.0302, 0.8174], ["O", "4e", 0.3171, 0.0029, 0.1021], ["O", "4e", 0.4069, 0.6591, 0.1849], ["O", "4e", 0.4985, 0.7087, 0.9128]], "relaxed_in": "r²SCAN", "starting_structure": "a measured one from the Crystallography Open Database"}, "ground_state": {"method": "r²SCAN", "program": "dft", "energy_above_hull_meV_per_atom": 0, "magnetic_order": "none"}, "notes_on_the_results": {"notes": ["The isotopes' scattering is by Tamura's formula, with each atom's density of modes from our own sum over 9,259 wavevectors, in place of phono3py's widths.", "The four-phonon rates are our own sum of the golden rule. Beside the quartic constants, their amplitude has the cubic ones in second order, which cancel much of the quartic term where stiff bonds swing.", "Resonances, which the three-phonon rates already count, are subtracted from the four-phonon ones, and a rate that then falls below zero is set to zero.", "The direction of the lowest principal value lies 1° from a.", "The conductivity along c may not be converged, since the mesh of phonons has no more wavevectors along c than the coarser one that checks it.", "The conductivity would be 13% higher without four-phonon scattering, and unchanged in the relaxation-time approximation.", "Our own correction for the longest sound waves, which phono3py's mesh samples poorly, gives 7% of the conductivity.", "The grains' walls are taken to scatter every phonon. The conductivity in grains includes 0.40 W/(m K) of tunnelling, which was calculated again with the walls' scattering added to the modes' widths. The values by axis within one grain include tunnelling.", "Tunnelling isn't calculated again for the mean values without four-phonon scattering and with one isotope of each element, but is held at 0.40 W/(m K).", "By the fitted force constants, the lowest optical mode at Γ is 45 cm⁻¹, with 49% of its kinetic energy on Ba and 41% on O (14% on O4 and 10% on O1); and the lowest mode of the waves that double the cell, at q = (0, 0, 1/2), is 33 cm⁻¹, moving the atoms mostly along a, with 51% of its kinetic energy on Ba, 31% on O and 18% on P. Under 40 cm⁻¹ the fit can be off by tens of cm⁻¹, and can hide a weak instability. A mode can be low because its atoms are heavy, so these shares needn't show which atom is held most loosely.", "At 600 K its phonons are strongly damped. Heat then also shifts their frequencies, which is left out, and can change the value by a third or more.", "A separate calculation of its harmonic spectrum, by frozen waves, found no imaginary mode at its own wavevectors."]}, "run_times": {"this_property": ["Drawing of randomly displaced supercells: 5 s on 4 vCPUs (Intel Xeon).", "r²SCAN single point, 74 runs: from 5 s (108 atoms, 2 k-points) to 56 s (180 atoms, 6 k-points) on 16 vCPUs, summing to 22 min.", "r²SCAN DFPT permittivity and Born charges with their ground state (36 atoms, 24 k-points, further k-points of its own for the field's response): 31 s on 16 vCPUs (AMD EPYC).", "phono3py and our own script, phonon Boltzmann transport with three-phonon scattering and randomly sampled four-phonon processes, after a fit of force constants to given forces (36 atoms, 147 three-phonon q-points): 25 min on 16 vCPUs (AMD EPYC).", "Together these used 13 vCPU-hours."]}}